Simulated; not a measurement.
{"material": "Cd₀.₆₈₇₅Mg₀.₃₁₂₅S/Ge₀.₉₀₆₂₅Sn₀.₀₉₃₇₅ on Ge₀.₉₀₆₂₅Sn₀.₀₉₃₇₅(110)", "family": "junctions between semiconductors of different families", "design": {"substrate": "Ge0.90625Sn0.09375", "face": "110", "first": "Cd0.6875Mg0.3125S", "second": "Ge0.90625Sn0.09375"}, "junction": "Cd₀.₆₈₇₅Mg₀.₃₁₂₅S/Ge₀.₉₀₆₂₅Sn₀.₀₉₃₇₅ on Ge₀.₉₀₆₂₅Sn₀.₀₉₃₇₅(110)", "substrate": "Ge0.90625Sn0.09375", "face": "110", "method": "VASP. Each layer is strained to the substrate's lattice and relaxed in r²SCAN+rVV10. Its band edges are HSE06's, plus the shift that spin–orbit coupling gives the valence edge in r²SCAN. A superlattice of the two, relaxed in r²SCAN, lines them up. An alloy's conduction edge is the centre of its lowest unfolded valley. Its valence edge comes from the centre of its cell's three top levels, split again by the standard three-band formula, with its parents' calculated splitting under this strain and the cell's own strength of spin–orbit coupling.", "check_against_measurements": {"summary": "Against 14 measured junctions between families, the barrier for holes missed by 0.38 eV on average and by up to 0.75. Ten have germanium or its tin alloy as one side, six of them from one laboratory, and all ten steps came out too large in size. Only two join a III–V to a II–VI, and both came out about 0.2 eV too small. The other two, with silicon and copper chloride, came out 0.6 eV too small, and silicon-rich layers were left out of these rules after that was seen. Ten were measured on (001), where the offset depends on the interface's make-up, and all were calculated on (110). Barriers for electrons missed by 0.34 on average, their changes were no better than predicting none, and the gaps weren't scored.", "properties": {"barrier for holes": {"bar": "missed, with values 0.38 eV off on average against a bar of 0.34, though its error in a change is 0.17 where predicting no change has 0.49", "least_change_taken_as_resolved": "0.65 eV"}}, "failed": {"barrier for electrons": "an error in a change of 0.34 eV, against a bar of 0.17 and 0.33 for predicting no change"}}, "limits": "The atoms are at rest and the interfaces abrupt. Each layer is taken as coherent and uniform, whether or not it could be grown so. This method's gaps are mostly too small, by up to about 0.3 eV in cubic III–V compounds, 0.5 in cubic II–VI ones and 0.9 in ZnO, so it can close a narrow gap that is really open. Real interfaces between families mix and dope each other, which is left out. Against the centre of the top levels in cells of 256 atoms, in r²SCAN without spin–orbit coupling, an alloy's valence edge was mostly within 0.04 eV, but up to 0.12 too low in alloys of very unlike anions, whose highest, partly localised level lay up to 0.18 above it. The small cell also mixes the valleys, so the conduction edge can lie 0.3 eV above the cell's lowest level, and is then uncertain by about 0.1.", "definition": "A barrier is the step in energy that a carrier meets in passing from the first layer into the second, as the mean of the superlattice's two interfaces. For electrons it is the second layer's conduction edge less the first's, and for holes the first layer's valence edge less the second's.", "barriers_eV": {"HSE06": {"electrons": -0.015, "holes": -2.222}, "HSE06 with spin–orbit coupling": {"electrons": -0.015, "holes": -2.324}}, "alignment_as_calculated": "of type I, with both carriers in the second layer, though its smaller barrier is near enough to zero for the method's error to change the type", "first_layer": {"material": "Cd0.6875Mg0.3125S", "cell": "one special quasirandom structure of 32 atoms", "unstrained_a_by_Vegards_law_A": 5.795, "mean_strain_in_plane_percent": -1.07, "strain_along_growth_axis_percent": 1.12, "mean_tensile_stress_in_plane_GPa": -0.9, "mean_bond_lengths_A": {"Cd–S": 2.529, "Mg–S": 2.442}, "band_gap_eV": {"HSE06": 2.71, "HSE06 with spin–orbit coupling": 2.701}, "HSE06_valleys_above_conduction_edge_eV": {"Γ": [0.0], "X": [1.78, 1.78, 1.71], "L": [1.85, 1.85, 1.74, 1.72], "Δ": [1.91, 1.91, 1.86]}, "splitting_of_top_two_valence_bands_from_its_parents_under_this_strain_eV": 0.037, "small_cells_own_highest_level_above_the_valence_edge_eV": 0.009, "structure_before_relaxing": {"cell_A": [[8.108, 0.0, 0.0], [0.0, 11.466, 0.0], [0.0, 0.0, 8.248]], "symbols": ["Cd", "S", "Cd", "S", "Mg", "S", "Cd", "S", "Cd", "S", "Cd", "S", "Cd", "S", "Mg", "S", "Cd", "S", "Cd", "S", "Cd", "S", "Cd", "S", "Cd", "S", "Mg", "S", "Mg", "S", "Mg", "S"], "positions_A": [[0.0, 0.0, 1.031], [0.0, 1.433, 3.093], [2.027, 2.866, 3.093], [2.027, 4.3, 1.031], [0.0, 0.0, 5.155], [0.0, 1.433, 7.217], [2.027, 2.866, 7.217], [2.027, 4.3, 5.155], [0.0, 5.733, 1.031], [0.0, 7.166, 3.093], [2.027, 8.6, 3.093], [2.027, 10.033, 1.031], [0.0, 5.733, 5.155], [0.0, 7.166, 7.217], [2.027, 8.6, 7.217], [2.027, 10.033, 5.155], [4.054, 0.0, 1.031], [4.054, 1.433, 3.093], [6.081, 2.866, 3.093], [6.081, 4.3, 1.031], [4.054, 0.0, 5.155], [4.054, 1.433, 7.217], [6.081, 2.866, 7.217], [6.081, 4.3, 5.155], [4.054, 5.733, 1.031], [4.054, 7.166, 3.093], [6.081, 8.6, 3.093], [6.081, 10.033, 1.031], [4.054, 5.733, 5.155], [4.054, 7.166, 7.217], [6.081, 8.6, 7.217], [6.081, 10.033, 5.155]]}, "structure_after_relaxing": {"cell_A": [[8.108, 0.0, 0.0], [0.0, 11.466, 0.0], [0.0, 0.0, 8.287]], "symbols": ["Cd", "S", "Cd", "S", "Mg", "S", "Cd", "S", "Cd", "S", "Cd", "S", "Cd", "S", "Mg", "S", "Cd", "S", "Cd", "S", "Cd", "S", "Cd", "S", "Cd", "S", "Mg", "S", "Mg", "S", "Mg", "S"], "positions_A": [[-0.016, -0.025, 1.025], [-0.002, 1.351, 3.161], [2.019, 2.88, 3.121], [2.032, 4.306, 1.032], [-0.017, -0.026, 5.179], [-0.005, 1.364, 7.186], [2.019, 2.882, 7.228], [2.082, 4.365, 5.175], [-0.002, 5.797, 1.024], [-0.056, 7.211, 3.11], [2.038, 8.621, 3.142], [2.028, 9.947, 0.987], [-0.008, 5.786, 5.192], [-0.001, 7.258, 7.25], [2.028, 8.6, 7.247], [1.959, 10.015, 5.255], [4.07, -0.039, 1.031], [4.054, 1.382, 3.114], [6.087, 2.882, 3.123], [6.079, 4.297, 1.031], [4.071, -0.064, 5.187], [4.058, 1.398, 7.248], [6.089, 2.886, 7.23], [6.017, 4.356, 5.179], [4.059, 5.826, 1.014], [4.116, 7.175, 3.168], [6.078, 8.62, 3.127], [6.08, 9.892, 1.038], [4.055, 5.795, 5.181], [4.054, 7.227, 7.175], [6.078, 8.606, 7.244], [6.149, 9.953, 5.185]]}}, "second_layer": {"material": "Ge0.90625Sn0.09375", "cell": "one special quasirandom structure of 32 atoms", "unstrained_a_by_Vegards_law_A": 5.733, "mean_strain_in_plane_percent": 0.0, "strain_along_growth_axis_percent": 0.18, "mean_tensile_stress_in_plane_GPa": -0.1, "mean_bond_lengths_A": {"Ge–Ge": 2.463, "Ge–Sn": 2.582, "Sn–Sn": 2.712}, "band_gap_eV": {"HSE06": 0.474, "HSE06 with spin–orbit coupling": 0.363}, "HSE06_valleys_above_conduction_edge_eV": {"Γ": [0.0], "L": [0.17, 0.14, 0.13, 0.12], "Δ": [0.5, 0.49, 0.46], "X": [0.67, 0.63, 0.6]}, "splitting_of_top_two_valence_bands_from_its_parents_under_this_strain_eV": 0.0, "small_cells_own_highest_level_above_the_valence_edge_eV": 0.022, "structure_before_relaxing": {"cell_A": [[8.108, 0.0, 0.0], [0.0, 11.466, 0.0], [0.0, 0.0, 8.108]], "symbols": ["Ge", "Ge", "Ge", "Ge", "Ge", "Ge", "Ge", "Ge", "Ge", "Ge", "Ge", "Ge", "Ge", "Ge", "Sn", "Ge", "Ge", "Ge", "Ge", "Ge", "Ge", "Ge", "Ge", "Ge", "Ge", "Ge", "Ge", "Ge", "Ge", "Sn", "Ge", "Sn"], "positions_A": [[0.0, 0.0, 1.013], [0.0, 1.433, 3.04], [2.027, 2.866, 3.04], [2.027, 4.3, 1.013], [0.0, 0.0, 5.067], [0.0, 1.433, 7.094], [2.027, 2.866, 7.094], [2.027, 4.3, 5.067], [0.0, 5.733, 1.013], [0.0, 7.166, 3.04], [2.027, 8.6, 3.04], [2.027, 10.033, 1.013], [0.0, 5.733, 5.067], [0.0, 7.166, 7.094], [2.027, 8.6, 7.094], [2.027, 10.033, 5.067], [4.054, 0.0, 1.013], [4.054, 1.433, 3.04], [6.081, 2.866, 3.04], [6.081, 4.3, 1.013], [4.054, 0.0, 5.067], [4.054, 1.433, 7.094], [6.081, 2.866, 7.094], [6.081, 4.3, 5.067], [4.054, 5.733, 1.013], [4.054, 7.166, 3.04], [6.081, 8.6, 3.04], [6.081, 10.033, 1.013], [4.054, 5.733, 5.067], [4.054, 7.166, 7.094], [6.081, 8.6, 7.094], [6.081, 10.033, 5.067]]}, "structure_after_relaxing": {"cell_A": [[8.108, 0.0, 0.0], [0.0, 11.466, 0.0], [0.0, 0.0, 8.122]], "symbols": ["Ge", "Ge", "Ge", "Ge", "Ge", "Ge", "Ge", "Ge", "Ge", "Ge", "Ge", "Ge", "Ge", "Ge", "Sn", "Ge", "Ge", "Ge", "Ge", "Ge", "Ge", "Ge", "Ge", "Ge", "Ge", "Ge", "Ge", "Ge", "Ge", "Sn", "Ge", "Sn"], "positions_A": [[-0.01, 0.043, 1.05], [-0.002, 1.479, 3.031], [2.01, 2.865, 3.029], [2.009, 4.272, 1.033], [0.066, 0.123, 5.046], [0.016, 1.459, 7.122], [2.026, 2.89, 7.123], [2.01, 4.275, 5.058], [-0.0, 5.688, 1.033], [0.012, 7.144, 3.029], [2.024, 8.61, 3.041], [2.017, 10.132, 1.115], [-0.018, 5.71, 5.061], [-0.056, 7.069, 7.125], [1.947, 8.689, 7.1], [2.014, 10.144, 4.967], [4.071, 0.024, 1.034], [4.055, 1.479, 3.032], [6.096, 2.846, 3.045], [6.092, 4.254, 1.047], [3.989, 0.1, 5.06], [4.037, 1.457, 7.121], [6.079, 2.867, 7.107], [6.091, 4.255, 5.043], [4.048, 5.611, 1.114], [4.036, 7.135, 3.024], [6.078, 8.518, 2.964], [6.101, 10.044, 1.04], [4.063, 5.637, 4.97], [4.12, 7.066, 7.119], [6.174, 8.591, 7.204], [6.096, 10.045, 5.066]]}}, "superlattice_before_relaxing": {"cell_A": [[8.108, 0.0, 0.0], [0.0, 11.466, 0.0], [0.0, 0.0, 32.818]], "symbols": ["Cd", "S", "Cd", "S", "Mg", "S", "Cd", "S", "Cd", "S", "Cd", "S", "Cd", "S", "Mg", "S", "Cd", "S", "Cd", "S", "Cd", "S", "Cd", "S", "Cd", "S", "Mg", "S", "Mg", "S", "Mg", "S", "Cd", "S", "Cd", "S", "Mg", "S", "Cd", "S", "Cd", "S", "Cd", "S", "Cd", "S", "Mg", "S", "Cd", "S", "Cd", "S", "Cd", "S", "Cd", "S", "Cd", "S", "Mg", "S", "Mg", "S", "Mg", "S", "Ge", "Ge", "Ge", "Ge", "Ge", "Ge", "Ge", "Ge", "Ge", "Ge", "Ge", "Ge", "Ge", "Ge", "Sn", "Ge", "Ge", "Ge", "Ge", "Ge", "Ge", "Ge", "Ge", "Ge", "Ge", "Ge", "Ge", "Ge", "Ge", "Sn", "Ge", "Sn", "Ge", "Ge", "Ge", "Ge", "Ge", "Ge", "Ge", "Ge", "Ge", "Ge", "Ge", "Ge", "Ge", "Ge", "Sn", "Ge", "Ge", "Ge", "Ge", "Ge", "Ge", "Ge", "Ge", "Ge", "Ge", "Ge", "Ge", "Ge", "Ge", "Sn", "Ge", "Sn"], "positions_A": [[8.092, 11.441, 1.025], [8.106, 1.351, 3.161], [2.019, 2.88, 3.121], [2.032, 4.306, 1.032], [8.091, 11.44, 5.179], [8.102, 1.364, 7.186], [2.019, 2.882, 7.228], [2.082, 4.365, 5.175], [8.105, 5.797, 1.024], [8.052, 7.211, 3.11], [2.038, 8.621, 3.142], [2.028, 9.947, 0.987], [8.1, 5.786, 5.192], [8.107, 7.258, 7.25], [2.028, 8.6, 7.247], [1.959, 10.015, 5.255], [4.07, 11.427, 1.031], [4.054, 1.382, 3.114], [6.087, 2.882, 3.123], [6.079, 4.297, 1.031], [4.071, 11.402, 5.187], [4.058, 1.398, 7.248], [6.089, 2.886, 7.23], [6.017, 4.356, 5.179], [4.059, 5.826, 1.014], [4.116, 7.175, 3.168], [6.078, 8.62, 3.127], [6.08, 9.892, 1.038], [4.055, 5.795, 5.181], [4.054, 7.227, 7.175], [6.078, 8.606, 7.244], [6.149, 9.953, 5.185], [8.092, 11.441, 9.312], [8.106, 1.351, 11.448], [2.019, 2.88, 11.408], [2.032, 4.306, 9.319], [8.091, 11.44, 13.466], [8.102, 1.364, 15.473], [2.019, 2.882, 15.515], [2.082, 4.365, 13.462], [8.105, 5.797, 9.311], [8.052, 7.211, 11.397], [2.038, 8.621, 11.429], [2.028, 9.947, 9.273], [8.1, 5.786, 13.479], [8.107, 7.258, 15.537], [2.028, 8.6, 15.534], [1.959, 10.015, 13.542], [4.07, 11.427, 9.318], [4.054, 1.382, 11.401], [6.087, 2.882, 11.41], [6.079, 4.297, 9.318], [4.071, 11.402, 13.474], [4.058, 1.398, 15.535], [6.089, 2.886, 15.517], [6.017, 4.356, 13.466], [4.059, 5.826, 9.301], [4.116, 7.175, 11.455], [6.078, 8.62, 11.414], [6.08, 9.892, 9.325], [4.055, 5.795, 13.468], [4.054, 7.227, 15.462], [6.078, 8.606, 15.53], [6.149, 9.953, 13.472], [8.097, 0.043, 17.624], [8.106, 1.479, 19.605], [2.01, 2.865, 19.603], [2.009, 4.272, 17.607], [0.066, 0.123, 21.619], [0.016, 1.459, 23.696], [2.026, 2.89, 23.696], [2.01, 4.275, 21.631], [8.108, 5.688, 17.607], [0.012, 7.144, 19.603], [2.024, 8.61, 19.615], [2.017, 10.132, 17.689], [8.089, 5.71, 21.634], [8.052, 7.069, 23.699], [1.947, 8.689, 23.673], [2.014, 10.144, 21.541], [4.071, 0.024, 17.607], [4.055, 1.479, 19.606], [6.096, 2.846, 19.619], [6.092, 4.254, 17.621], [3.989, 0.1, 21.633], [4.037, 1.457, 23.695], [6.079, 2.867, 23.68], [6.091, 4.255, 21.616], [4.048, 5.611, 17.688], [4.036, 7.135, 19.598], [6.078, 8.518, 19.537], [6.101, 10.044, 17.614], [4.063, 5.637, 21.544], [4.12, 7.066, 23.692], [6.174, 8.591, 23.778], [6.096, 10.045, 21.64], [8.097, 0.043, 25.746], [8.106, 1.479, 27.727], [2.01, 2.865, 27.725], [2.009, 4.272, 25.729], [0.066, 0.123, 29.741], [0.016, 1.459, 31.818], [2.026, 2.89, 31.818], [2.01, 4.275, 29.753], [8.108, 5.688, 25.729], [0.012, 7.144, 27.725], [2.024, 8.61, 27.737], [2.017, 10.132, 25.811], [8.089, 5.71, 29.756], [8.052, 7.069, 31.821], [1.947, 8.689, 31.795], [2.014, 10.144, 29.663], [4.071, 0.024, 25.729], [4.055, 1.479, 27.728], [6.096, 2.846, 27.741], [6.092, 4.254, 25.743], [3.989, 0.1, 29.755], [4.037, 1.457, 31.817], [6.079, 2.867, 31.802], [6.091, 4.255, 29.738], [4.048, 5.611, 25.81], [4.036, 7.135, 27.72], [6.078, 8.518, 27.659], [6.101, 10.044, 25.736], [4.063, 5.637, 29.666], [4.12, 7.066, 31.814], [6.174, 8.591, 31.9], [6.096, 10.045, 29.762]]}, "superlattice_after_relaxing": {"cell_A": [[8.108, 0.0, 0.0], [0.0, 11.466, 0.0], [0.0, 0.0, 32.818]], "symbols": ["Cd", "S", "Cd", "S", "Mg", "S", "Cd", "S", "Cd", "S", "Cd", "S", "Cd", "S", "Mg", "S", "Cd", "S", "Cd", "S", "Cd", "S", "Cd", "S", "Cd", "S", "Mg", "S", "Mg", "S", "Mg", "S", "Cd", "S", "Cd", "S", "Mg", "S", "Cd", "S", "Cd", "S", "Cd", "S", "Cd", "S", "Mg", "S", "Cd", "S", "Cd", "S", "Cd", "S", "Cd", "S", "Cd", "S", "Mg", "S", "Mg", "S", "Mg", "S", "Ge", "Ge", "Ge", "Ge", "Ge", "Ge", "Ge", "Ge", "Ge", "Ge", "Ge", "Ge", "Ge", "Ge", "Sn", "Ge", "Ge", "Ge", "Ge", "Ge", "Ge", "Ge", "Ge", "Ge", "Ge", "Ge", "Ge", "Ge", "Ge", "Sn", "Ge", "Sn", "Ge", "Ge", "Ge", "Ge", "Ge", "Ge", "Ge", "Ge", "Ge", "Ge", "Ge", "Ge", "Ge", "Ge", "Sn", "Ge", "Ge", "Ge", "Ge", "Ge", "Ge", "Ge", "Ge", "Ge", "Ge", "Ge", "Ge", "Ge", "Ge", "Sn", "Ge", "Sn"], "positions_A": [[8.075, 11.508, 0.963], [8.099, 1.076, 3.307], [2.015, 2.554, 3.156], [1.991, 4.005, 1.021], [8.096, 11.127, 5.276], [8.102, 1.089, 7.25], [2.014, 2.615, 7.226], [2.083, 4.105, 5.173], [8.094, 5.627, 0.933], [8.047, 6.928, 3.124], [2.028, 8.346, 3.153], [2.015, 9.949, 1.155], [8.104, 5.538, 5.233], [8.107, 6.992, 7.304], [2.036, 8.319, 7.275], [1.967, 9.722, 5.292], [4.104, 11.448, 0.895], [4.067, 1.108, 3.189], [6.098, 2.581, 3.158], [6.12, 3.959, 0.979], [4.074, 11.12, 5.252], [4.059, 1.132, 7.303], [6.093, 2.62, 7.229], [6.021, 4.104, 5.183], [4.068, 5.503, 1.196], [4.119, 6.921, 3.308], [6.086, 8.347, 3.141], [6.114, 9.795, 1.099], [4.055, 5.522, 5.288], [4.056, 6.951, 7.263], [6.074, 8.331, 7.256], [6.149, 9.666, 5.205], [8.088, 11.175, 9.382], [8.107, 1.077, 11.527], [2.016, 2.605, 11.407], [2.026, 4.035, 9.329], [8.093, 11.174, 13.545], [8.096, 1.165, 15.557], [2.001, 2.789, 15.65], [2.079, 4.098, 13.448], [8.103, 5.535, 9.373], [8.044, 6.943, 11.476], [2.034, 8.35, 11.415], [2.029, 9.687, 9.285], [8.095, 5.495, 13.556], [8.101, 7.044, 15.649], [2.042, 8.425, 15.524], [1.964, 9.764, 13.517], [4.072, 11.17, 9.385], [4.052, 1.108, 11.486], [6.089, 2.603, 11.416], [6.083, 4.022, 9.334], [4.073, 11.167, 13.597], [4.06, 1.225, 15.655], [6.102, 2.813, 15.688], [6.017, 4.077, 13.466], [4.061, 5.544, 9.382], [4.115, 6.912, 11.53], [6.073, 8.348, 11.395], [6.077, 9.625, 9.33], [4.057, 5.486, 13.504], [4.057, 6.982, 15.52], [6.064, 8.445, 15.48], [6.146, 9.713, 13.416], [8.11, 0.053, 17.652], [8.117, 1.742, 19.475], [2.015, 3.157, 19.595], [2.022, 4.492, 17.562], [0.06, 0.418, 21.534], [0.014, 1.734, 23.629], [2.028, 3.159, 23.69], [2.004, 4.533, 21.631], [8.123, 5.882, 17.714], [0.016, 7.453, 19.614], [2.022, 8.909, 19.6], [2.039, 10.136, 17.487], [8.084, 5.965, 21.601], [8.048, 7.343, 23.65], [1.948, 8.961, 23.644], [2.007, 10.436, 21.52], [4.048, 0.079, 17.711], [4.043, 1.751, 19.548], [6.091, 3.123, 19.593], [6.083, 4.52, 17.598], [3.991, 0.379, 21.584], [4.037, 1.728, 23.645], [6.077, 3.136, 23.677], [6.097, 4.494, 21.611], [4.036, 5.888, 17.641], [4.032, 7.45, 19.544], [6.08, 8.81, 19.51], [6.065, 10.146, 17.461], [4.068, 5.873, 21.449], [4.122, 7.33, 23.599], [6.171, 8.865, 23.759], [6.099, 10.323, 21.618], [8.098, 0.311, 25.669], [8.105, 1.744, 27.648], [2.009, 3.136, 27.713], [2.01, 4.55, 25.715], [0.064, 0.383, 29.65], [0.016, 1.625, 31.747], [2.027, 3.028, 31.698], [2.012, 4.578, 29.733], [8.108, 5.963, 25.672], [0.012, 7.42, 27.655], [2.024, 8.876, 27.726], [2.018, 10.4, 25.793], [8.094, 6.012, 29.679], [8.054, 7.251, 31.786], [1.976, 8.825, 31.727], [2.02, 10.42, 29.662], [4.069, 0.292, 25.664], [4.056, 1.755, 27.642], [6.097, 3.121, 27.725], [6.092, 4.534, 25.726], [3.987, 0.38, 29.649], [4.04, 1.628, 31.737], [6.082, 2.995, 31.648], [6.091, 4.568, 29.711], [4.048, 5.894, 25.745], [4.038, 7.414, 27.663], [6.08, 8.793, 27.664], [6.098, 10.315, 25.725], [4.059, 5.943, 29.624], [4.112, 7.158, 31.904], [6.144, 8.711, 31.844], [6.085, 10.321, 29.787]]}, "run_times": ["r²SCAN+rVV10 relaxation of a strained layer in VASP, 2 runs (32 atoms): 2,238 to 3,332 s each on 16 vCPUs (Intel Xeon).", "r²SCAN and HSE06 levels of a strained layer in VASP, 2 runs (32 atoms): 2,472 to 5,003 s each on 16 vCPUs (AMD EPYC, Intel Xeon).", "r²SCAN levels of a strained layer, without and with spin–orbit coupling, in VASP, 2 runs (32 atoms): 612 to 1,583 s each on 16 vCPUs (AMD EPYC, Intel Xeon).", "r²SCAN relaxation of the superlattice in VASP (128 atoms): 3,882 s on 60 vCPUs (Intel Xeon)."]}